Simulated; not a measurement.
{"property": "core-level binding energies and their shifts (XPS)", "surface": "amorphous SiO₂ with 4.1 F per nm²", "species": "BuNH2 (butylamine), adsorbed whole. Its N is bonded to 1 Si of the surface.", "structure_from": "r²SCAN+rVV10 in our DFT code relaxed it, after a search with a learned potential. It's the lowest structure found in which the adsorbate stays whole, and its reactions, which may lead lower, weren't searched for. In that functional it lies at -0.97 eV from the clean slab and the free adsorbate.", "series": ["Core levels after adsorption of ammonia and the primary amines, RNH2, on amorphous SiO₂ with 4.1 F per nm², changing the group R", "Core levels after adsorption of butyl compounds, BuX, on amorphous SiO₂ with 4.1 F per nm², changing the head group X", "Core levels after adsorption of BuNH2 on amorphous SiO₂, changing how the surface is ended"], "slab": "The slab was cut from a glass that the learned potential PET-MAD-S 1.6 quenched from the melt, and that r²SCAN+rVV10 relaxed to zero stress. Its lower part is held, and the cut bonds there are capped with H or OH. That potential chose which silanols to condense, and annealed the top, and r²SCAN+rVV10 then chose among several forms. F took the place of every silanol's OH, and one Si bears two. Here its cell has 54 O, 29 Si, 17 H, 6 F, 4 C and N in all, on 1.45 nm², which makes 0.69 of the added species per nm². This is one patch of 1.5 nm² of one glass, whose sites differ from each other and from other patches'. It has strained small rings, and hollows about 5 Å deep. Its highest filled level lies at its back. The clean face is metastable, as a rearranged form of a slab of 95 atoms lies about 1.6 eV lower in r²SCAN+rVV10.", "definition": "A binding energy is the energy that takes one electron out of that atom's core shell, with the other electrons relaxed and the nuclei held, as in the main line of an X-ray photoelectron spectrum (XPS). It counts from the clean face's vacuum level, with the substrate's own lines held where they are on the clean face, as spectra are aligned in practice. A measured spectrum counts from the sample's Fermi level, and so lies several eV lower, so it's the distances between the lines here, the substrate's included, that compare with one. A shift is this line less the other, so that a positive one is a higher binding energy. Its initial-state part is the change in the depth of the shell's Kohn–Sham level without a hole, and its final-state part is the rest, which is negative where the hole is better screened. Satellites, multiplets and vibrations are left out.", "method": "Plane-wave PAW DFT in VASP 6.6.1, in r²SCAN, HSE06 and PBEsol, all on that one structure, with a cutoff of 450 eV, real-space projectors, Gaussian smearing of 0.05 eV, the Γ point, and the Coulomb kernel cut off across the vacuum. The PAW files are O, Si_GW, H, F, C and N_GW. Each energy is the difference of two self-consistent total energies, with and without the hole (ΔSCF). The hole is spherical and has no spin, and the rest of the core is frozen. The runs have no spin. The electron leaves the slab. Our own classical correction turns the thin slab, with a hole in every cell, into a thick solid with one hole. It treats the hole as a charge in a layered dielectric (after Komsa and Pasquarello, Phys. Rev. Lett. 110, 095505, 2013), whose permittivity is the slab's own answer to a field in r²SCAN. With a hole the bands' fillings are held, with few or no empty bands, so VASP's warnings of too few bands and of their order are expected. The energy is minimised until a step gains under 3 meV, or for at most 16 steps (twice, if those still gain over 30), in PBEsol from the ground state's orbitals, and then in each other functional from the last one's. That aims at the state which grows out of the ground state, though where the hole pulls an empty level down, electrons can drift into it. Charges are Bader's, from critic2, and count the hole's own. They're only a rough guide to a shift, since a hole makes its atom's basin swell, and the border between two atoms of one element moves easily. So a species' gain of Bader electrons overstates what the hole draws from the slab, most of all where its atom is bonded to the surface. A bond here is a distance within about 0.4 Å of the sum of two covalent radii.", "scale": "The calculation gives only differences, so each functional is made to match one measured line of each element, which no shift depends on: N 1s at 405.52 eV in NH3 gas (as given by Jana and Herbert, 2023); C 1s at 290.84 eV in CH4 gas (as given by Wang and Chong, 2025); Si 2p3/2 at 107.1 eV in SiH4 gas (our estimate from the 107.3 eV that Ozaki et al., 2016 give for Si 2p, which we take for the doublet's centre); O 1s at 539.9 eV in H2O gas (as given by Ozaki et al., 2016).", "known_errors": "Our lab check was on OH, water and small molecules on oxides, half of them on TiO₂. r²SCAN missed 14 measured shifts between two lines of one element in one sample by 0.30 eV on average, or 11% of their mean size (HSE06 by 0.31 eV and PBEsol by 0.29 eV), and by 1.1 at most, and had the right sign in 14 of the 14 of 0.2 eV or more. It missed 4 distances between lines of unlike elements by 0.34 eV on average, or 0.16% (HSE06 by 0.26 eV and PBEsol by 0.53 eV), and by 0.5 at most. That met our own marks. It had no case like this one, with such a species on this sort of substrate, so these values' errors may be larger. On the molecules by which we chose the PAW files, r²SCAN's shifts differed on average from those of all-electron PySCF, whose whole core relaxes, by 0.04 eV for N (1%; 8 molecules; 0.02 eV in the final-state part alone), 0.05 eV for C (1%; 10 molecules; 0.03 eV in the final-state part alone), 0.18 eV for Si (7%; 6 molecules; 0.11 eV in the final-state part alone) and 0.03 eV for O (2%; 8 molecules; 0.05 eV in the final-state part alone). In tests on a few insulators and semiconductors, a line moved by 0.03 eV on average and 0.16 at most with the holes twice as far apart, at the same coverage (21 holes, in PBEsol); by 0.03 eV on average and 0.10 at most with a thicker slab (9 holes, in PBEsol); by 0.01 eV on average and 0.08 at most with a finer k-mesh (15 holes, in PBEsol); by 0.03 eV on average and 0.13 at most with a cutoff of 600 eV and exact projectors (9 holes, in r²SCAN). Between our thin slabs of one compound, the distance of the substrate's own lines from each other varies by up to about 0.4 eV (0.7 in SrTiO₃). No shift of a surface species from a free molecule was checked against measurements, and such a one also has the error of the face's vacuum level. The lines are for this coverage, and include the field of the species in the other cells. In three PBEsol tests outside metals, a quarter of the coverage moved a line by 0.14 to 0.37 eV, or 14 to 27% of the species' change to the vacuum level. A line also depends on its structure: bonds 0.02 Å shorter moved one molecule's Hf 4f by 0.22 eV.", "substrate": {"about": "Its own lines are of a hole on one atom near the clean slab's middle, which is only 5 Å under its outermost atoms, moved by their initial-state shifts to the mean of that element's atoms there.", "binding_energy_eV": {"Si 2p3/2": {"r²SCAN": 109.51, "HSE06": 109.57, "PBEsol": 109.25}, "O 1s": {"r²SCAN": 538.8, "HSE06": 538.8, "PBEsol": 538.77}}, "standard_deviation_of_those_atoms'_levels_in_r²SCAN_eV": {"Si": 0.17, "O": 0.17}, "electronic_permittivity_in_the_slab's_middle_in_r²SCAN": 2.3, "change_of_the_vacuum_level_from_the_clean_face's_in_r²SCAN_eV": -0.6}, "lines": [{"line": "N 1s", "atom": "N1", "which_is": "N in BuNH2, bonded to 2 H and C, and to Si of the surface", "atoms_like_it_with_itself": 1, "bond_lengths_ang": {"H": [1.02, 1.02], "C": [1.5], "surface Si": [1.91]}, "height_over_the_clean_face's_outermost_heavy_atom_ang": -2.1, "binding_energy_eV": {"r²SCAN": 407.3, "HSE06": 407.38, "PBEsol": 407.23}, "shifts": [{"from": "free BuNH2's N bonded to 2 H and C", "eV": {"r²SCAN": 2.54, "HSE06": 2.59, "PBEsol": 2.43}, "initial-state_part_in_r²SCAN_eV": 3.84, "final-state_part_in_r²SCAN_eV": -1.3}], "in_r²SCAN": {"bader_charge_without_and_with_the_hole_e": [-1.35, -1.33], "species'_gain_of_bader_electrons_with_the_hole": 0.16, "correction_for_the_hole's_images_already_included_eV": 2.2}}, {"line": "C 1s", "atom": "C2", "which_is": "C in BuNH2, bonded to 2 H, N and C", "atoms_like_it_with_itself": 1, "bond_lengths_ang": {"H": [1.09, 1.09], "N": [1.5], "C": [1.52]}, "height_over_the_clean_face's_outermost_heavy_atom_ang": -0.7, "binding_energy_eV": {"r²SCAN": 292.59, "HSE06": 292.65, "PBEsol": 292.51}, "shifts": [{"from": "free BuNH2's C bonded to 2 H, N and C", "eV": {"r²SCAN": 1.33, "HSE06": 1.36, "PBEsol": 1.21}, "initial-state_part_in_r²SCAN_eV": 2.21, "final-state_part_in_r²SCAN_eV": -0.88}], "in_r²SCAN": {"bader_charge_without_and_with_the_hole_e": [0.28, -0.78], "species'_gain_of_bader_electrons_with_the_hole": 0.1, "correction_for_the_hole's_images_already_included_eV": 2.29}}, {"line": "C 1s", "atom": "C3", "which_is": "C in BuNH2, bonded to 2 H and 2 C", "atoms_like_it_with_itself": 2, "bond_lengths_ang": {"H": [1.09, 1.1], "C": [1.52, 1.52]}, "height_over_the_clean_face's_outermost_heavy_atom_ang": 1.5, "binding_energy_eV": {"r²SCAN": 291.1, "HSE06": 291.13, "PBEsol": 291.11}, "shifts": [{"from": "free BuNH2's C bonded to 2 H and 2 C (the one at 290.58 eV in r²SCAN, 1.52 and 1.52 Å from its heavy neighbours)", "eV": {"PBEsol": 0.47}, "initial-state_part_in_r²SCAN_eV": 1.1, "final-state_part_in_r²SCAN_eV": -0.58}], "in_r²SCAN": {"bader_charge_without_and_with_the_hole_e": [0.03, -1.08], "species'_gain_of_bader_electrons_with_the_hole": 0.06, "range_of_the_like_atoms'_initial-state_shifts_from_this_one_eV": [0.0, 0.33], "correction_for_the_hole's_images_already_included_eV": 2.52}}, {"line": "C 1s", "atom": "C4", "which_is": "C in BuNH2, bonded to 3 H and C", "atoms_like_it_with_itself": 1, "bond_lengths_ang": {"H": [1.09, 1.09, 1.09], "C": [1.52]}, "height_over_the_clean_face's_outermost_heavy_atom_ang": 2.3, "binding_energy_eV": {"r²SCAN": 290.78, "HSE06": 290.79, "PBEsol": 290.76}, "shifts": [{"from": "free BuNH2's C bonded to 3 H and C", "eV": {"r²SCAN": 0.23, "HSE06": 0.23, "PBEsol": 0.18}, "initial-state_part_in_r²SCAN_eV": 0.75}], "in_r²SCAN": {"bader_charge_without_and_with_the_hole_e": [0.06, -1.1], "species'_gain_of_bader_electrons_with_the_hole": 0.05, "correction_for_the_hole's_images_already_included_eV": 2.6}}, {"line": "Si 2p3/2", "atom": "Si5", "which_is": "surface Si bonded to 4 O, and to N of the species", "atoms_like_it_with_itself": 1, "bond_lengths_ang": {"O": [1.67, 1.67, 1.71, 1.71], "species N": [1.91]}, "height_over_the_clean_face's_outermost_heavy_atom_ang": -3.1, "binding_energy_eV": {"r²SCAN": 109.3, "HSE06": 109.37, "PBEsol": 109.03}, "shifts": [{"from": "the substrate's own line", "eV": {"r²SCAN": -0.21, "HSE06": -0.2, "PBEsol": -0.22}, "initial-state_part_in_r²SCAN_eV": 0.08, "final-state_part_in_r²SCAN_eV": -0.29}], "in_r²SCAN": {"bader_charge_without_and_with_the_hole_e": [3.22, 3.36], "correction_for_the_hole's_images_already_included_eV": 2.13}}], "agreement_of_the_functionals": {"shifts_whose_sign_they_agree_on": 5, "shifts_whose_sign_they_disagree_on": 0, "their_mean_span": "0.09 eV, or 9% of the shifts' mean size"}, "clean_face's_top_atoms'_binding_energies_in_r²SCAN_eV": ["Si bonded to F and 3 O, 1.6 Å deep: 109.78", "Si bonded to 2 F and 2 O, 1.5 Å deep: 110.30", "Si bonded to 4 O, 2.1 Å deep: 109.64"], "structure": {"about": "In Å, with z along the outward normal. The atoms with lines are numbered, and the rest of the species and the slab's nearest atoms follow.", "cell_ang": [[12.048, 0.0, 0.0], [-0.184, 12.041, 0.0], [0.0, 0.0, 24.0]], "atoms": ["N1 0.00 0.00 0.00", "C2 -0.14 -0.47 1.41", "C3 1.05 -0.89 3.59", "C4 2.36 -0.76 4.35", "Si5 -1.62 0.10 -1.02", "C 1.19 -0.45 2.14", "H 3.14 -1.37 3.90", "H 2.71 0.28 4.35", "H 2.25 -1.07 5.39", "H 0.70 -1.92 3.63", "H 0.28 -0.28 4.08", "H 1.90 -1.10 1.62", "H 1.60 0.56 2.10", "H -0.59 -1.47 1.38", "H -0.85 0.20 1.91", "H 0.43 0.92 0.01", "H 0.64 -0.62 -0.48", "O -1.50 0.51 -2.63", "O -2.97 -0.22 -0.09", "O -1.35 -1.56 -1.34", "O -1.64 1.78 -0.67", "O 1.09 1.05 -2.39", "F 3.82 -2.86 1.97", "O 0.95 3.23 -1.00", "O -2.88 1.83 1.61", "F 4.42 0.09 1.61", "F -3.54 -0.52 2.43", "Si -3.65 0.46 1.20", "Si -0.19 0.99 -3.41", "Si 1.90 2.42 -2.04", "Si -1.82 -2.67 -2.37", "Si -2.18 2.76 0.46", "O -0.88 3.62 0.93", "Si 0.24 4.31 -0.01", "O 3.34 1.96 -1.44", "O 3.90 -3.03 -0.60"]}, "run_times": ["the ground state of a slab in VASP, in PBEsol and then r²SCAN and then HSE06, with its answer to a field (111 atoms): 787 s on 16 vCPUs (Intel Xeon).", "a core hole of a slab in VASP, in PBEsol and then r²SCAN and then HSE06, 5 runs (111 atoms): 509 to 749 s each on 16 vCPUs (AMD EPYC, Intel Xeon)."]}